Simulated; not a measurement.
{"formula": "K2NaSb", "space_group": "P6_3/mmc", "property": "Bader charges", "method": {"name": "r²SCAN+rVV10, with Bader's analysis of the density", "program": "our DFT code", "known_error": "In our tests on over 100 crystals, our DFT code's and VASP's mean charges of an element differed by 0.01 e in the median, and by about 0.3 e at most, in perchlorates, where our DFT code's match a calculation with all the electrons."}, "notes": ["A Bader charge is not an oxidation state: in a salt it's usually smaller, and in an alloy it also counts how the atoms share the space.", "Our own script averages the atoms' charges, and gives any maximum of the density on a bond between two like atoms of a non-metal or metalloid to those atoms.", "The values leave out spin–orbit coupling.", "The remaining notes are on the crystal's structure and ground state.", "Without spin–orbit coupling, a narrow gap in r²SCAN+rVV10 of a compound of Sb, Te, Hg or Tl can be too wide as well as too narrow.", "With spin–orbit coupling a gap in r²SCAN+rVV10 is usually too narrow, so it needn't be nearer the real one than the gap without."], "structure": {"cell": {"a": 5.585, "c": 10.905}, "sites": [["K", "4f", "1/3", "2/3", 0.5856], ["Na", "2b", 0, 0, 0.25], ["Sb", "2c", "1/3", "2/3", 0.25]], "relaxed_in": "r²SCAN+rVV10", "starting_structure": "a calculated one, made by putting other elements into a structure from the Materials Project or the Crystallography Open Database and relaxing it with the learned potential PET-OMat"}, "values": {"mean_charges_e": {"K": 0.71, "Na": 0.75, "Sb": -2.17}, "mean_basin_volumes_Å3": {"K": 26.1, "Na": 14.1, "Sb": 80.9}}, "ground_state": {"method": "r²SCAN+rVV10", "program": "our DFT code", "energy_above_hull_meV_per_atom": 0, "magnetic_order": "none"}, "run_times": {"this_property": ["Our DFT code, r²SCAN+rVV10 single point with Bader charges (8 atoms, 196 k-points): 21 s on 4 vCPUs (Intel Xeon)."]}}